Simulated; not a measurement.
{"material": "amorphous SiO₂/largely crystalline HfO₂ with an oxide layer of Mg, at 3.6×10¹⁴ cations/cm²", "family": "thinner and thicker dipole layers between amorphous silica and largely crystalline hafnia", "design": {"dopant": "Mg", "codopant": null, "share": 50, "cations": 4}, "added_cations_1e14_per_cm2": {"Mg": 3.63}, "method": "Learned potentials made this structure. NEP89 quenched the two films, and PET-MAD relaxed them, and then, with every mass set to 25 u, melted the middle of the stack at 5000 K, held it at 3200 K for 4.5 ps, cooled it to 1400 K in 9 ps and then to 100 K, and relaxed it. r²SCAN at 500 eV (PAW, Γ point, dipole correction) then relaxed it for up to 12 steps, towards 0.12 eV/Å. Atoms tagged 0 stayed where the potentials put them, and those tagged 2 moved as one body. The undoped stacks' and crystalline oxides' values were calculated beforehand in the DFT code, with the same PAW files. A threshold shift is the vacuum step of a blank, which is the same stack with a layer of HfO₂, less this stack's. The blank's layer has as many cations as this one. What HSE06 adds to the blank is taken from a blank with eight. No cell was tested for whether bonds still join the silica to the hafnia.", "check_against_measurements": "At this dose the method failed its check. With La, Al and Y, mean shifts from the blank were 0.165 V off, where predicting no shift gives 0.166, though the three came out in the measured order. From the stack with no layer, which wasn't the check's zero, they were 0.05 V off. The measured values were interpolated or scaled from other doses, and the other elements and quantities are unchecked at this one. Measured with Mg alone, in other stacks: −0.2 V (Ritzenthaler et al., ICICDT 2015) and −0.5 V (Sato et al., VLSI Symposium 2008), both at unknown doses.", "limits": "There is no silicon channel, gate metal or fixed charge, and the layer was put at the interface by hand. The potentials have no explicit long-range electrostatics. PET-MAD's energies favour large dipoles more than r²SCAN's do, so it probably exaggerates differences between layers. The slab's free faces can set its gap. The melt's height is fixed by an assumed volume for each oxide, which the added thickness mostly repeats.", "note": "This is one small glass. Its step scatters from glass to glass by 0.6 to 1.2 V, depending on the layer, so only the mean of many is a prediction. A state's shares are as the DFT code divides it among the atoms, and another division would give other shares.", "zero_of_the_shifts": "The blank only adds HfO₂ to HfO₂, which should shift nothing, yet its vacuum step lies 0.21 ± 0.05 V from that of the stack with no layer, for an unknown cause. So the zero of these shifts is unsure by about that much, and those from the blank were mostly more negative than the measured ones.", "threshold_shift_of_all_cells_V": {"mean": -0.235, "standard_error": 0.078, "cells": 127, "mean_from_the_stack_with_no_layer": -0.021}, "r2SCAN": {"vacuum_step_hafnia_less_silica_eV": -2.827, "slab_gap_eV": 3.208, "highest_filled_state_shares": {"Si": 0.04, "O": 0.95, "Hf": 0.0, "Mg": 0.01}, "lowest_empty_state_shares": {"Si": 0.0, "O": 0.4, "Hf": 0.6, "Mg": 0.0}, "threshold_shift_V": 1.225, "largest_force_left_eV_per_angstrom": 0.486, "dopants": {"Mg": {"effective_coordination_number": 3.78, "oxygen_bond_angstrom": 2.008, "share_of_its_oxygens_on_Si": 0.81, "share_of_its_oxygens_on_Hf": 0.44}}, "Si_O_Si_bridges": 43, "oxygens_on_one_Si": 11, "O_O_bonds": 0}, "structure_from_the_learned_potentials": {"cell_angstrom": [10.5, 10.5, 27.0], "elements": "Si Si O O Si O O Si O Si Si Si O O O O Si Si O O O O Si O O O O O Si O Si O O O O O Si O Si O Si O O O O O O O O O Si O Si Si Si Si O Si O O O O O Si Si O O O O O O Si O O O O O O Hf O O O O O Hf O O Hf O Hf O O Hf O O O Hf Hf O Hf Hf O O Hf O O O O Hf Hf O Hf Hf Hf O O O O Hf O O O O O O O Hf O Hf Hf O O Hf O O O O Hf Hf Hf O Hf O O O Mg O Mg O O Mg Mg", "tags": "10011110111001011101001010100101101010011100011111101000111000010011101011221221211222222111112112122221121222212121111222111111212221212121112211111111", "positions_angstrom": [[5.724, 3.5, 13.292], [10.06, 7.42, 6.22], [2.42, 7.739, 7.359], [3.339, 8.19, 9.742], [2.011, 6.214, 13.815], [0.558, 3.39, 9.389], [4.162, 6.481, 11.071], [6.4, 3.985, 6.767], [2.24, 0.646, 10.558], [10.398, 1.014, 12.835], [7.405, 1.074, 12.556], [7.18, 6.887, 5.914], [9.618, 8.591, 7.272], [1.127, 0.971, 13.982], [2.889, 2.609, 8.283], [0.49, 9.494, 9.613], [10.113, 3.427, 10.709], [7.922, 4.794, 9.417], [6.654, 5.325, 5.824], [1.333, 6.568, 9.897], [2.307, 5.9, 5.563], [6.117, 7.909, 5.183], [5.134, 5.242, 10.77], [0.992, 3.598, 6.757], [4.288, 4.186, 9.888], [8.722, 7.001, 5.354], [9.976, 7.63, 11.26], [6.251, 1.048, 8.33], [8.091, 9.01, 7.637], [5.474, 4.776, 12.283], [3.432, 8.661, 8.209], [6.595, 5.468, 10.1], [3.501, 6.203, 14.294], [0.709, 1.144, 8.204], [7.5, 0.8, 10.965], [4.889, 4.062, 7.336], [10.345, 6.219, 10.489], [2.571, 5.163, 8.037], [4.986, 8.916, 5.808], [2.004, 8.547, 11.654], [1.588, 0.162, 9.182], [0.12, 9.985, 12.276], [0.806, 8.001, 5.316], [0.138, 6.085, 6.981], [6.625, 2.439, 6.186], [6.407, 0.09, 13.412], [8.547, 3.497, 10.218], [1.334, 7.677, 14.42], [10.356, 4.874, 11.414], [9.124, 5.916, 9.426], [2.598, 7.05, 10.882], [2.778, 10.134, 8.202], [0.448, 8.914, 11.099], [1.266, 2.675, 8.092], [3.678, 4.028, 8.403], [6.469, 0.862, 6.706], [1.974, 6.2, 12.213], [5.23, 9.714, 14.121], [4.419, 2.656, 13.472], [7.447, 4.266, 7.966], [7.717, 10.283, 6.65], [4.834, 8.659, 7.415], [3.55, 8.438, 5.122], [6.655, 0.112, 9.687], [1.484, 5.181, 6.811], [7.299, 7.582, 7.4], [10.481, 2.229, 11.762], [7.76, 9.521, 9.128], [5.361, 10.033, 10.352], [5.354, 0.035, 5.781], [3.801, 9.98, 13.354], [2.321, 7.546, 5.744], [6.232, 4.472, 14.512], [7.754, 2.657, 16.286], [3.568, 4.447, 21.827], [6.013, 7.941, 21.875], [7.585, 9.706, 16.307], [6.333, 6.189, 20.063], [7.45, 0.941, 20.343], [7.782, 6.267, 16.194], [3.612, 6.186, 19.867], [10.204, 0.924, 18.004], [2.487, 8.107, 18.192], [8.867, 9.689, 19.866], [7.45, 4.44, 20.349], [8.821, 7.942, 21.824], [3.567, 0.942, 21.818], [2.201, 7.938, 20.344], [6.008, 0.937, 21.868], [1.319, 4.241, 16.291], [5.025, 0.88, 18.045], [5.08, 10.237, 15.704], [9.06, 9.669, 17.709], [7.698, 7.947, 18.21], [8.814, 0.943, 21.819], [5.789, 8.171, 14.385], [1.294, 8.086, 16.433], [10.115, 6.189, 21.452], [2.575, 2.496, 16.021], [2.202, 4.44, 20.349], [4.866, 9.687, 21.446], [6.332, 2.691, 20.06], [1.087, 9.69, 20.065], [6.393, 4.389, 16.524], [8.857, 0.967, 13.334], [6.012, 4.436, 21.878], [2.13, 6.199, 16.619], [8.86, 2.694, 19.866], [4.864, 6.188, 21.454], [2.198, 0.941, 20.347], [3.611, 2.697, 19.868], [8.955, 6.185, 17.807], [7.453, 7.939, 20.348], [3.842, 2.673, 17.746], [1.082, 6.189, 20.057], [0.027, 2.609, 16.174], [5.271, 2.661, 16.286], [10.198, 7.762, 17.646], [9.14, 2.725, 17.71], [8.819, 4.447, 21.824], [3.614, 9.687, 19.862], [1.081, 2.69, 20.057], [2.421, 0.951, 18.15], [4.972, 8.12, 17.7], [2.446, 4.24, 18.126], [10.21, 4.646, 17.516], [1.077, 0.908, 16.501], [7.738, 0.939, 18.224], [10.114, 9.688, 21.454], [3.812, 6.205, 17.726], [0.763, 7.937, 21.874], [0.757, 0.941, 21.876], [4.863, 2.69, 21.453], [4.932, 4.449, 18.001], [0.762, 4.437, 21.875], [7.726, 4.434, 18.205], [3.57, 7.94, 21.817], [3.802, 9.775, 17.71], [10.112, 2.69, 21.451], [6.505, 7.882, 16.397], [10.449, 9.729, 16.16], [6.487, 1.03, 16.618], [6.337, 9.688, 20.055], [8.86, 6.191, 19.866], [5.274, 6.168, 16.264], [1.869, 9.383, 13.535], [1.137, 4.988, 14.487], [3.014, 1.708, 14.125], [6.958, 2.605, 12.779], [2.48, 9.765, 16.118], [3.646, 9.911, 11.035], [5.291, 6.196, 13.978]]}, "structure_after_r2SCAN": {"cell_angstrom": [10.5, 10.5, 27.0], "elements": "Si Si O O Si O O Si O Si Si Si O O O O Si Si O O O O Si O O O O O Si O Si O O O O O Si O Si O Si O O O O O O O O O Si O Si Si Si Si O Si O O O O O Si Si O O O O O O Si O O O O O O Hf O O O O O Hf O O Hf O Hf O O Hf O O O Hf Hf O Hf Hf O O Hf O O O O Hf Hf O Hf Hf Hf O O O O Hf O O O O O O O Hf O Hf Hf O O Hf O O O O Hf Hf Hf O Hf O O O Mg O Mg O O Mg Mg", "tags": "10011110111001011101001010100101101010011100011111101000111000010011101011221221211222222111112112122221121222212121111222111111212221212121112211111111", "positions_angstrom": [[5.589, 3.481, 13.177], [10.06, 7.42, 6.22], [2.42, 7.739, 7.359], [3.353, 8.155, 9.728], [1.907, 6.109, 13.75], [0.516, 3.406, 9.361], [4.174, 6.544, 11.182], [6.4, 3.985, 6.767], [2.218, 0.655, 10.552], [10.303, 1.047, 12.763], [7.324, 1.059, 12.527], [7.18, 6.887, 5.914], [9.618, 8.591, 7.272], [0.997, 1.17, 13.929], [2.889, 2.609, 8.283], [0.462, 9.512, 9.607], [10.054, 3.476, 10.659], [7.889, 4.865, 9.387], [6.654, 5.325, 5.824], [1.312, 6.595, 9.87], [2.307, 5.9, 5.563], [6.117, 7.909, 5.183], [5.128, 5.329, 10.705], [0.992, 3.598, 6.757], [4.247, 4.265, 9.884], [8.722, 7.001, 5.354], [9.949, 7.647, 11.258], [6.251, 1.048, 8.33], [8.091, 9.01, 7.637], [5.52, 4.756, 12.155], [3.432, 8.661, 8.209], [6.556, 5.595, 10.0], [3.319, 5.653, 14.278], [0.709, 1.144, 8.204], [7.449, 0.815, 10.943], [4.889, 4.062, 7.336], [10.322, 6.255, 10.455], [2.571, 5.163, 8.037], [4.986, 8.916, 5.808], [1.963, 8.536, 11.616], [1.579, 0.162, 9.175], [0.129, 10.011, 12.28], [0.806, 8.001, 5.316], [0.138, 6.085, 6.981], [6.625, 2.439, 6.186], [6.35, 0.067, 13.406], [8.477, 3.578, 10.232], [1.415, 7.646, 14.306], [10.338, 4.906, 11.378], [9.106, 5.964, 9.392], [2.578, 7.079, 10.858], [2.778, 10.134, 8.202], [0.426, 8.927, 11.087], [1.266, 2.675, 8.092], [3.678, 4.028, 8.403], [6.469, 0.862, 6.706], [1.969, 6.176, 12.161], [5.142, 9.634, 13.967], [4.245, 2.666, 13.251], [7.447, 4.266, 7.966], [7.717, 10.283, 6.65], [4.834, 8.659, 7.415], [3.55, 8.438, 5.122], [6.639, 0.096, 9.662], [1.484, 5.181, 6.811], [7.299, 7.582, 7.4], [10.396, 2.259, 11.699], [7.768, 9.521, 9.13], [5.353, 9.988, 10.307], [5.354, 0.035, 5.781], [3.803, 9.779, 13.111], [2.321, 7.546, 5.744], [6.014, 4.473, 14.407], [7.524, 2.687, 16.112], [3.329, 4.503, 21.648], [5.774, 7.998, 21.696], [7.406, 9.733, 16.141], [6.094, 6.246, 19.884], [7.211, 0.998, 20.164], [7.532, 6.303, 16.036], [3.373, 6.243, 19.688], [9.972, 0.965, 17.785], [2.217, 8.204, 18.012], [8.628, 9.745, 19.687], [7.211, 4.497, 20.17], [8.582, 7.998, 21.644], [3.328, 0.999, 21.639], [1.962, 7.995, 20.165], [5.769, 0.993, 21.689], [1.056, 4.343, 16.212], [4.795, 0.907, 17.85], [4.931, 10.089, 15.577], [8.857, 9.713, 17.512], [7.455, 7.99, 18.05], [8.575, 1.0, 21.64], [5.656, 8.076, 14.209], [1.086, 8.153, 16.261], [9.876, 6.246, 21.273], [2.336, 2.684, 15.872], [1.962, 4.497, 20.17], [4.627, 9.744, 21.267], [6.093, 2.748, 19.881], [0.848, 9.746, 19.886], [6.152, 4.431, 16.375], [8.78, 0.953, 13.279], [5.773, 4.493, 21.699], [1.882, 6.262, 16.498], [8.621, 2.751, 19.687], [4.625, 6.244, 21.275], [1.959, 0.998, 20.168], [3.372, 2.754, 19.689], [8.698, 6.242, 17.635], [7.214, 7.995, 20.169], [3.612, 2.718, 17.57], [0.843, 6.245, 19.878], [-0.202, 2.69, 16.028], [5.041, 2.682, 16.134], [9.944, 7.804, 17.412], [8.896, 2.762, 17.529], [8.58, 4.503, 21.645], [3.375, 9.743, 19.683], [0.842, 2.746, 19.878], [2.192, 1.01, 17.939], [4.719, 8.147, 17.59], [2.214, 4.315, 17.998], [9.955, 4.698, 17.414], [0.865, 0.985, 16.267], [7.498, 0.99, 18.044], [9.874, 9.745, 21.274], [3.583, 6.234, 17.567], [0.524, 7.994, 21.695], [0.518, 0.998, 21.697], [4.624, 2.746, 21.274], [4.685, 4.484, 17.847], [0.522, 4.494, 21.696], [7.478, 4.481, 18.044], [3.331, 7.997, 21.638], [3.579, 9.816, 17.509], [9.873, 2.746, 21.272], [6.253, 7.915, 16.254], [10.26, 9.786, 15.958], [6.265, 1.047, 16.425], [6.098, 9.744, 19.876], [8.621, 6.248, 19.687], [5.04, 6.222, 16.146], [1.912, 9.441, 13.483], [0.858, 4.985, 14.348], [2.513, 2.553, 13.864], [6.848, 2.563, 12.812], [2.284, 9.812, 15.886], [3.656, 9.943, 11.032], [5.046, 6.155, 13.745]]}, "run_times": ["melt and quench of 2 cells with the learned potential PET-MAD, 64 runs (152 atoms): 2,771 to 5,399 s each on 4 vCPUs (AMD EPYC, Intel Xeon).", "r²SCAN relaxation, 128 runs (152 atoms): 72 to 537 s each on 16 vCPUs (AMD EPYC, Intel Xeon).", "HSE06 single point, 4 runs (152 atoms): 340 to 747 s each on 16 vCPUs (AMD EPYC, Intel Xeon)."]}